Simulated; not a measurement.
{"formula": "Na2Zn2O3", "space_group": "P4_32_12", "property": "refractive index and optical absorption", "method": {"name": "r²SCAN by independent particles, moved to HSE06's gap, without excitons, local fields, phonons or spin–orbit coupling", "program": "dft", "known_error": "In our tests on 54 crystals with direct gaps over 1.2 eV, it missed the refractive index measured below the gap by 3% on average, while Abbe numbers were about a quarter too high, and absorption near the edge was often only half the measured."}, "notes": ["The onsets share the error of HSE06's gap. In our tests on 31 oxides and halides of Zn, Cd, Ga, In, Ge, Sn or Sb, HSE06's gap was nearly always narrower than the measured one, by 0.55 eV on average.", "The remaining notes are on the crystal's structure and ground state.", "The gap of an oxide of Zn, Cd, In or tetravalent Sn in r²SCAN is often half the real one."], "values": {"refractive_index_at_long_wavelengths": 1.8, "electronic_permittivity": 3.24, "refractive_index_at_589_nm": 1.87, "birefringence_at_long_wavelengths": 0.008, "birefringence_at_589_nm": 0.006, "abbe_number": 12, "onset_of_direct_absorption_at_1_per_μm_eV": 2.95, "onset_above_band_gap_eV": 0.01, "onset_of_direct_absorption_at_10_per_μm_eV": 3.64, "direct_absorption_at_589_nm_per_μm": 0, "efficiency_of_an_ideal_solar_cell_0.5_μm_thick_by_direct_absorption_percent": 5.1}, "structure": {"cell": {"a": 6.16, "c": 9.347}, "sites": [["Na", "8b", 0.0332, 0.2442, 0.3544], ["Zn", "8b", 0.0438, 0.2453, 0.8858], ["O", "4a", 0.6769, 0.6769, 0], ["O", "8b", 0.0122, 0.7419, 0.594]], "relaxed_in": "r²SCAN", "starting_structure": "a calculated one from the Materials Project"}, "ground_state": {"method": "r²SCAN", "program": "dft", "energy_above_hull_meV_per_atom": 0, "magnetic_order": "none"}, "notes_on_the_results": {"notes": ["Every transition is moved up by 1.14 eV, which makes the least direct gap 2.94 eV, as in HSE06. That is also its band gap.", "The transition across r²SCAN's least direct gap, at Γ, is allowed: its Kane energy 2|p|²/m is 3.98 eV, as a mean over polarisations (4.1 across c and 3.8 along c). That is summed over the 3 transitions within about 0.03 eV of the lowest.", "The polarisations' onsets lie close together: their spread, from where one reaches 1 per μm to where all do, is 0.03 eV.", "Up to 10 eV, the mean ε₂, smoothed, has peaks of 1.9 at 6.3 eV and 2.4 at 8.5 eV.", "Sunlight (AM1.5G) offers 2.2 mA/cm² above the band gap of 2.94 eV, of which a film 500 nm thick on a mirror, with no reflection at its front, absorbs 2.1. With only the radiative loss of a perfect absorber with that gap, a film's efficiency would be 5.1%."]}, "run_times": {"this_property": ["HSE06 single point with band energies (28 atoms, 32 k-points, bands at 1 k-point): 69 s on 16 vCPUs (AMD EPYC).", "r²SCAN single point with independent-particle optics, 2 runs (28 atoms, 75 k-points): 40 s (1 k-point for the optics, 39 empty bands) and 11 min (79 empty bands) on 4 vCPUs (AMD EPYC).", "Together these used 64 vCPU-minutes."]}}